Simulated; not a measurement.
{"material": "amorphous Al₀.₆Sr₀.₄O₁.₃ on Ge", "family": "amorphous insulators on silicon, germanium and other cubic channels", "design": {"channel": "Ge", "host": "Al", "guest": "Sr", "share": 0.4, "nitrogen": 0}, "what": "one periodic stack of amorphous Al₀.₆Sr₀.₄O₁.₃ and Ge(001), with two interfaces", "formula": "Al36Sr24Ge88O94", "method": "A stack is periodic, with two abrupt interfaces on Ge(001), and has no native oxide, interlayer, hydrogen or fixed charge. The insulator has just enough extra anions to take the electrons of the faces' cut bonds. The insulator was melted and quenched between the faces by the learned potential PET-MAD, with every mass set to 25 u, under restraints that keep the channel whole, its back bonds free of anions, the anions apart and the film unpolarised. Then r²SCAN relaxed it for up to about eight steps at one k-point, with the channel's inner planes held, and lined up the two sides by the potentials at their atoms. The insulator's edges are medians over 6 cells of the glass alone, which PET-MAD quenched and r²SCAN relaxed. They are from PBE0 with 1/ε∞ of exact exchange, in one snapshot of PET-MAD's zero-point and 300 K vibrations. The channel's edges are HSE06's at r²SCAN's lattice, with the valence edge raised as spin–orbit coupling raises r²SCAN's. The code is our DFT code, but for the channel's lattice and spin–orbit shift and the glass's ε∞, which are VASP's.", "check_against_measurements": {"summary": "This method failed its check, against internal photoemission from one group on 12 channels and photoemission from seven groups on silicon. Between channels, a change in the insulator's conduction edge over the channel's valence edge was 0.68 eV off (root mean square), where 0.5 was allowed and predicting no change gives 0.70. A change of insulator was 0.69 eV off for electrons, against 0.64, and 0.87 for holes, against 0.92. Without silica, both were about twice as far off as predicting no change. Against internal photoemission, the conduction edges of insulators other than silica lay 0.5 eV too low on silicon, on average, and 0.5 eV too high on germanium. Barriers for holes were 0.7 eV too high on average, and Al₂O₃'s and HfO₂'s on silicon 0.9 to 2.3 eV too high. Nine of the alloy channels weren't compared, SiGe among them. The channel's gap, which the barrier for electrons subtracts, is unchecked, as are the density, the permittivity and the bonds.", "properties": {}}, "caveats": ["The potential feels no long-range field, and it sets where the ions near the interface end up, and so the interface's dipole. Melting eight pairs again in r²SCAN moved their mean barriers by up to 0.7 eV, and the standard errors leave that out.", "A stack has a gap if r²SCAN gives it over 0.3 eV at its one k-point. The others are averaged in, and the mean is unsound if they are the majority.", "By our own rule, a cell is partly crystallised if its cations' strongest Bragg peak is over half a perfect crystal's. Glassy ones have 0.15 to 0.4 of it, and some lie between.", "The hybrid's gaps of these glasses can miss those of real films by about 2 eV either way. Silica's is 9.9 eV against a measured 8.9 (Afanas'ev and Stesmans, 2000)."], "against_photoemission": "This very pair wasn't compared. In the check's Al₂O₃ on Ge, the insulator's conduction edge over the channel's valence edge is 0.58 eV above one group's measured value, and the barrier for holes is 0.48 eV above what follows from that group's gap of the insulator. This design may miss by another amount.", "this_stack": {"electron_barrier_ev": 3.268, "hole_barrier_ev": 2.271, "r2scan_gap_at_one_k_point_ev": 0.475}, "mean_of_all_stacks": {"electron_barrier_ev": 2.557, "hole_barrier_ev": 2.981, "percent_with_a_gap": 100.0}, "partly_crystallised": false, "strongest_bragg_peak_of_the_cations": 0.13, "mean_atom_of_the_channel_faces": {"bonds_to_insulator_anions": 1.938, "bonds_to_insulator_cations": 0.0, "bonds_along_the_face": 0.0, "share_with_under_four_bonds": 0.062}, "largest_force_left_ev_angstrom": 0.041, "quench_ps": 13.8, "structure_from_learned_potential": {"lattice_angstrom": [[11.361, 0.0, 0.0], [0.0, 11.361, 0.0], [0.0, 0.0, 33.99]], "sites_fractional": [["Ge", 0.0353, 0.0292, 0.4198], ["Ge", 0.2576, 0.2377, 0.4111], ["Ge", 0.0384, 0.5166, 0.4217], ["Ge", 0.2411, 0.7358, 0.4246], ["Ge", 0.5247, 0.0152, 0.4175], ["Ge", 0.7388, 0.2224, 0.4179], ["Ge", 0.5191, 0.5121, 0.4279], ["Ge", 0.7321, 0.7358, 0.4205], ["Ge", 0.1354, 0.3804, 0.3753], ["Ge", 0.3883, 0.1185, 0.3723], ["Ge", 0.1287, 0.8712, 0.3798], ["Ge", 0.3858, 0.6231, 0.3809], ["Ge", 0.6299, 0.3799, 0.3795], ["Ge", 0.8824, 0.1212, 0.3766], ["Ge", 0.6319, 0.8744, 0.376], ["Ge", 0.881, 0.6215, 0.3814], ["Ge", 0.0023, 0.2543, 0.3355], ["Ge", 0.2507, 0.9957, 0.3352], ["Ge", 0.9985, 0.7503, 0.3373], ["Ge", 0.2579, 0.5068, 0.3351], ["Ge", 0.507, 0.2565, 0.3347], ["Ge", 0.7551, 0.9995, 0.3346], ["Ge", 0.5, 0.7524, 0.336], ["Ge", 0.7557, 0.5009, 0.3366], ["Ge", 0.125, 0.125, 0.2925], ["Ge", 0.375, 0.375, 0.2925], ["Ge", 0.125, 0.625, 0.2925], ["Ge", 0.375, 0.875, 0.2925], ["Ge", 0.625, 0.125, 0.2925], ["Ge", 0.875, 0.375, 0.2925], ["Ge", 0.625, 0.625, 0.2925], ["Ge", 0.875, 0.875, 0.2925], ["Ge", 0.0, 0.0, 0.2507], ["Ge", 0.25, 0.25, 0.2507], ["Ge", 0.0, 0.5, 0.2507], ["Ge", 0.25, 0.75, 0.2507], ["Ge", 0.5, 0.0, 0.2507], ["Ge", 0.75, 0.25, 0.2507], ["Ge", 0.5, 0.5, 0.2507], ["Ge", 0.75, 0.75, 0.2507], ["Ge", 0.125, 0.375, 0.2089], ["Ge", 0.375, 0.125, 0.2089], ["Ge", 0.125, 0.875, 0.2089], ["Ge", 0.375, 0.625, 0.2089], ["Ge", 0.625, 0.375, 0.2089], ["Ge", 0.875, 0.125, 0.2089], ["Ge", 0.625, 0.875, 0.2089], ["Ge", 0.875, 0.625, 0.2089], ["Ge", 0.0, 0.25, 0.1671], ["Ge", 0.25, 0.0, 0.1671], ["Ge", 0.0, 0.75, 0.1671], ["Ge", 0.25, 0.5, 0.1671], ["Ge", 0.5, 0.25, 0.1671], ["Ge", 0.75, 0.0, 0.1671], ["Ge", 0.5, 0.75, 0.1671], ["Ge", 0.75, 0.5, 0.1671], ["Ge", 0.125, 0.125, 0.1253], ["Ge", 0.375, 0.375, 0.1253], ["Ge", 0.125, 0.625, 0.1253], ["Ge", 0.375, 0.875, 0.1253], ["Ge", 0.625, 0.125, 0.1253], ["Ge", 0.875, 0.375, 0.1253], ["Ge", 0.625, 0.625, 0.1253], ["Ge", 0.875, 0.875, 0.1253], ["Ge", 0.998, 0.9968, 0.0807], ["Ge", 0.2506, 0.2513, 0.0843], ["Ge", 0.9947, 0.5069, 0.0863], ["Ge", 0.2453, 0.7553, 0.0849], ["Ge", 0.4977, 0.0065, 0.0833], ["Ge", 0.7504, 0.2454, 0.0826], ["Ge", 0.5021, 0.5004, 0.0828], ["Ge", 0.7504, 0.7523, 0.0817], ["Ge", 0.1193, 0.3801, 0.0492], ["Ge", 0.3783, 0.139, 0.0403], ["Ge", 0.1265, 0.8723, 0.0386], ["Ge", 0.3736, 0.6339, 0.046], ["Ge", 0.6355, 0.3811, 0.0413], ["Ge", 0.8633, 0.1124, 0.0379], ["Ge", 0.6235, 0.8827, 0.0422], ["Ge", 0.8836, 0.6301, 0.0409], ["Ge", 0.9863, 0.2631, 0.0098], ["Ge", 0.2703, 0.992, 0.0019], ["Ge", 0.0293, 0.7213, 0.9962], ["Ge", 0.2341, 0.5169, 0.0101], ["Ge", 0.5193, 0.2573, 0.9965], ["Ge", 0.7114, 0.0149, 0.9921], ["Ge", 0.4781, 0.7743, 0.0048], ["Ge", 0.7864, 0.4822, 0.0003], ["O", 0.4223, 0.5701, 0.9035], ["Al", 0.8595, 0.5685, 0.7857], ["Sr", 0.0249, 0.2711, 0.6601], ["O", 0.381, 0.3169, 0.5335], ["O", 0.4796, 0.3267, 0.8273], ["O", 0.711, 0.696, 0.5288], ["Sr", 0.8176, 0.6276, 0.8971], ["Al", 0.6414, 0.2861, 0.7106], ["O", 0.1254, 0.8745, 0.8863], ["O", 0.1562, 0.1518, 0.785], ["O", 0.555, 0.4958, 0.5394], ["O", 0.2968, 0.3929, 0.8948], ["O", 0.9884, 0.0159, 0.9338], ["Sr", 0.2793, 0.0302, 0.5782], ["Sr", 0.7543, 0.7913, 0.7201], ["Al", 0.1096, 0.1093, 0.9366], ["Al", 0.9704, 0.6211, 0.6504], ["Sr", 0.7081, 0.4994, 0.6514], ["Sr", 0.5027, 0.8591, 0.8251], ["O", 0.2932, 0.388, 0.759], ["O", 0.0001, 0.6452, 0.5995], ["O", 0.741, 0.5194, 0.9538], ["O", 0.9482, 0.464, 0.64], ["O", 0.1684, 0.8325, 0.575], ["Al", 0.3594, 0.9256, 0.4927], ["Al", 0.0478, 0.6376, 0.7344], ["O", 0.6254, 0.749, 0.8891], ["Sr", 0.5463, 0.5282, 0.8322], ["Al", 0.8891, 0.052, 0.6239], ["O", 0.576, 0.8595, 0.6892], ["O", 0.8601, 0.8555, 0.8881], ["O", 0.9599, 0.7505, 0.7574], ["O", 0.378, 0.7108, 0.6714], ["O", 0.2348, 0.0164, 0.6479], ["Al", 0.0314, 0.9013, 0.5655], ["O", 0.385, 0.8192, 0.8902], ["O", 0.7938, 0.2271, 0.8591], ["Al", 0.2856, 0.5352, 0.873], ["O", 0.0769, 0.0397, 0.5471], ["Sr", 0.1006, 0.3871, 0.9271], ["O", 0.8933, 0.1967, 0.6036], ["Al", 0.7013, 0.5436, 0.5418], ["Sr", 0.6083, 0.3018, 0.5004], ["O", 0.9469, 0.5182, 0.7439], ["Sr", 0.4995, 0.6944, 0.5066], ["Sr", 0.1283, 0.6534, 0.5332], ["O", 0.9936, 0.4299, 0.4605], ["O", 0.9631, 0.9255, 0.6113], ["Sr", 0.5804, 0.0426, 0.656], ["O", 0.329, 0.5655, 0.8256], ["O", 0.798, 0.2567, 0.4621], ["O", 0.2826, 0.7992, 0.4704], ["Al", 0.7101, 0.887, 0.8977], ["O", 0.2849, 0.0629, 0.5007], ["O", 0.9311, 0.2441, 0.7292], ["Al", 0.5825, 0.6056, 0.75], ["Sr", 0.4698, 0.0141, 0.9252], ["O", 0.74, 0.0301, 0.6117], ["Sr", 0.9549, 0.0856, 0.8594], ["Al", 0.9309, 0.5087, 0.5885], ["Sr", 0.3584, 0.7357, 0.5959], ["O", 0.5044, 0.3294, 0.9486], ["Al", 0.2696, 0.9186, 0.8711], ["O", 0.9859, 0.4494, 0.545], ["O", 0.0228, 0.9516, 0.8077], ["Al", 0.8706, 0.3766, 0.7442], ["Al", 0.2369, 0.2371, 0.7504], ["O", 0.5733, 0.7186, 0.617], ["O", 0.1456, 0.6194, 0.4416], ["O", 0.3708, 0.1926, 0.7725], ["O", 0.0169, 0.0112, 0.4702], ["O", 0.4065, 0.8725, 0.5381], ["O", 0.7468, 0.3957, 0.7151], ["O", 0.0852, 0.2189, 0.9735], ["O", 0.6142, 0.1332, 0.4352], ["O", 0.7213, 0.1954, 0.5423], ["Al", 0.4531, 0.3366, 0.7761], ["O", 0.9453, 0.4155, 0.8771], ["Al", 0.287, 0.2497, 0.5004], ["O", 0.7876, 0.815, 0.4597], ["O", 0.975, 0.7568, 0.9498], ["O", 0.1112, 0.1924, 0.8939], ["O", 0.5047, 0.7199, 0.7726], ["O", 0.5255, 0.3415, 0.6811], ["Al", 0.8568, 0.1117, 0.714], ["O", 0.5171, 0.7108, 0.961], ["O", 0.8376, 0.4065, 0.7958], ["O", 0.1378, 0.5773, 0.8796], ["Al", 0.5325, 0.7301, 0.6655], ["O", 0.6979, 0.937, 0.9481], ["O", 0.0773, 0.6614, 0.6852], ["O", 0.1727, 0.6196, 0.7638], ["O", 0.2416, 0.0437, 0.9545], ["O", 0.3311, 0.5811, 0.5487], ["O", 0.475, 0.9431, 0.4592], ["O", 0.4036, 0.1744, 0.6328], ["Sr", 0.6186, 0.1549, 0.825], ["O", 0.7222, 0.6239, 0.7741], ["Al", 0.1264, 0.079, 0.5001], ["O", 0.7129, 0.4592, 0.8686], ["O", 0.3337, 0.2856, 0.4528], ["Sr", 0.275, 0.2321, 0.8456], ["Al", 0.7362, 0.18, 0.5914], ["Sr", 0.7766, 0.7818, 0.597], ["Al", 0.9161, 0.4936, 0.4998], ["Al", 0.8227, 0.3731, 0.8464], ["O", 0.1319, 0.9267, 0.7419], ["O", 0.1353, 0.4219, 0.8181], ["Al", 0.1637, 0.9982, 0.7879], ["O", 0.5711, 0.2423, 0.7549], ["O", 0.301, 0.4406, 0.9718], ["O", 0.6183, 0.1426, 0.9765], ["O", 0.9175, 0.8354, 0.539], ["O", 0.588, 0.618, 0.6984], ["Sr", 0.0915, 0.8869, 0.6662], ["O", 0.6361, 0.2611, 0.6186], ["Al", 0.4143, 0.4534, 0.5589], ["O", 0.1573, 0.1271, 0.4274], ["O", 0.1368, 0.2326, 0.5058], ["O", 0.5374, 0.0031, 0.779], ["Sr", 0.1058, 0.7502, 0.824], ["Al", 0.4932, 0.301, 0.6311], ["Sr", 0.3815, 0.5001, 0.6906], ["O", 0.2621, 0.9093, 0.8172], ["O", 0.3918, 0.8979, 0.9878], ["Al", 0.4819, 0.1103, 0.7494], ["O", 0.6275, 0.9896, 0.8718], ["Sr", 0.3886, 0.8461, 0.7287], ["O", 0.8375, 0.6886, 0.6636], ["O", 0.4158, 0.0633, 0.7062], ["O", 0.7104, 0.1485, 0.7015], ["O", 0.9399, 0.0727, 0.6721], ["Al", 0.313, 0.1246, 0.672], ["O", 0.9394, 0.6419, 0.494], ["O", 0.6138, 0.6433, 0.439], ["Al", 0.84, 0.754, 0.5045], ["O", 0.8881, 0.3624, 0.983], ["Al", 0.9946, 0.8732, 0.9155], ["O", 0.5097, 0.475, 0.7614], ["Al", 0.0399, 0.4985, 0.8477], ["Al", 0.3966, 0.432, 0.9319], ["Sr", 0.721, 0.3219, 0.9236], ["O", 0.1253, 0.6005, 0.9836], ["Al", 0.2357, 0.502, 0.7892], ["O", 0.3404, 0.0532, 0.8756], ["Al", 0.9832, 0.9049, 0.7598], ["Sr", 0.9199, 0.2326, 0.5232], ["O", 0.4266, 0.4261, 0.6109], ["O", 0.8629, 0.9792, 0.7413], ["Al", 0.4847, 0.7164, 0.9111], ["O", 0.9407, 0.6052, 0.8282], ["O", 0.7789, 0.5351, 0.5859], ["O", 0.7705, 0.4545, 0.5069], ["O", 0.2238, 0.2281, 0.6989]]}, "structure_after_r2scan": {"lattice_angstrom": [[11.361, 0.0, 0.0], [0.0, 11.361, 0.0], [0.0, 0.0, 33.99]], "sites_fractional": [["Ge", 0.0303, 0.0256, 0.4178], ["Ge", 0.25, 0.2412, 0.4105], ["Ge", 0.0284, 0.5208, 0.4207], ["Ge", 0.2386, 0.7315, 0.4226], ["Ge", 0.5188, 0.0202, 0.4167], ["Ge", 0.7393, 0.2242, 0.418], ["Ge", 0.518, 0.5112, 0.4301], ["Ge", 0.7268, 0.7366, 0.4195], ["Ge", 0.1308, 0.386, 0.3749], ["Ge", 0.3831, 0.1228, 0.3717], ["Ge", 0.1281, 0.87, 0.3773], ["Ge", 0.3852, 0.6183, 0.3791], ["Ge", 0.6266, 0.3827, 0.3785], ["Ge", 0.8793, 0.1218, 0.3748], ["Ge", 0.6269, 0.8767, 0.3758], ["Ge", 0.8763, 0.6254, 0.3799], ["Ge", 0.0032, 0.2548, 0.3354], ["Ge", 0.2504, 0.997, 0.3345], ["Ge", 0.9978, 0.7494, 0.336], ["Ge", 0.2566, 0.5062, 0.3342], ["Ge", 0.5074, 0.2561, 0.3345], ["Ge", 0.752, 0.9987, 0.3341], ["Ge", 0.498, 0.7509, 0.3358], ["Ge", 0.7542, 0.5002, 0.336], ["Ge", 0.125, 0.125, 0.2925], ["Ge", 0.375, 0.375, 0.2925], ["Ge", 0.125, 0.625, 0.2925], ["Ge", 0.375, 0.875, 0.2925], ["Ge", 0.625, 0.125, 0.2925], ["Ge", 0.875, 0.375, 0.2925], ["Ge", 0.625, 0.625, 0.2925], ["Ge", 0.875, 0.875, 0.2925], ["Ge", 0.0, 0.0, 0.2507], ["Ge", 0.25, 0.25, 0.2507], ["Ge", 0.0, 0.5, 0.2507], ["Ge", 0.25, 0.75, 0.2507], ["Ge", 0.5, 0.0, 0.2507], ["Ge", 0.75, 0.25, 0.2507], ["Ge", 0.5, 0.5, 0.2507], ["Ge", 0.75, 0.75, 0.2507], ["Ge", 0.125, 0.375, 0.2089], ["Ge", 0.375, 0.125, 0.2089], ["Ge", 0.125, 0.875, 0.2089], ["Ge", 0.375, 0.625, 0.2089], ["Ge", 0.625, 0.375, 0.2089], ["Ge", 0.875, 0.125, 0.2089], ["Ge", 0.625, 0.875, 0.2089], ["Ge", 0.875, 0.625, 0.2089], ["Ge", 0.0, 0.25, 0.1671], ["Ge", 0.25, 0.0, 0.1671], ["Ge", 0.0, 0.75, 0.1671], ["Ge", 0.25, 0.5, 0.1671], ["Ge", 0.5, 0.25, 0.1671], ["Ge", 0.75, 0.0, 0.1671], ["Ge", 0.5, 0.75, 0.1671], ["Ge", 0.75, 0.5, 0.1671], ["Ge", 0.125, 0.125, 0.1253], ["Ge", 0.375, 0.375, 0.1253], ["Ge", 0.125, 0.625, 0.1253], ["Ge", 0.375, 0.875, 0.1253], ["Ge", 0.625, 0.125, 0.1253], ["Ge", 0.875, 0.375, 0.1253], ["Ge", 0.625, 0.625, 0.1253], ["Ge", 0.875, 0.875, 0.1253], ["Ge", 0.9955, 0.9967, 0.0808], ["Ge", 0.2498, 0.2513, 0.0842], ["Ge", 0.9942, 0.506, 0.086], ["Ge", 0.2444, 0.7545, 0.0849], ["Ge", 0.4962, 0.0063, 0.0828], ["Ge", 0.7478, 0.2454, 0.0824], ["Ge", 0.5012, 0.4999, 0.0828], ["Ge", 0.7492, 0.7518, 0.0818], ["Ge", 0.116, 0.3762, 0.0482], ["Ge", 0.3717, 0.1344, 0.0389], ["Ge", 0.1204, 0.8684, 0.0385], ["Ge", 0.3682, 0.6283, 0.0455], ["Ge", 0.6307, 0.3776, 0.04], ["Ge", 0.8574, 0.1092, 0.0377], ["Ge", 0.6164, 0.8756, 0.0414], ["Ge", 0.8777, 0.6259, 0.0401], ["Ge", 0.9812, 0.2581, 0.0094], ["Ge", 0.2627, 0.9862, 0.0013], ["Ge", 0.0228, 0.7167, 0.9956], ["Ge", 0.2275, 0.5131, 0.0088], ["Ge", 0.5152, 0.2492, 0.9959], ["Ge", 0.7019, 0.0068, 0.9912], ["Ge", 0.4684, 0.7688, 0.0037], ["Ge", 0.782, 0.4764, 0.9988], ["O", 0.4088, 0.557, 0.9013], ["Al", 0.8442, 0.5477, 0.7833], ["Sr", 0.0074, 0.2514, 0.6605], ["O", 0.3679, 0.2986, 0.5339], ["O", 0.4617, 0.3083, 0.825], ["O", 0.697, 0.6799, 0.5269], ["Sr", 0.8022, 0.6141, 0.894], ["Al", 0.627, 0.2629, 0.709], ["O", 0.111, 0.8588, 0.8841], ["O", 0.1398, 0.131, 0.7849], ["O", 0.538, 0.4795, 0.5384], ["O", 0.2843, 0.3781, 0.8941], ["O", 0.977, 0.0046, 0.9319], ["Sr", 0.2704, 0.0057, 0.579], ["Sr", 0.7415, 0.7665, 0.7171], ["Al", 0.0971, 0.0987, 0.9353], ["Al", 0.9545, 0.595, 0.6473], ["Sr", 0.6909, 0.4762, 0.649], ["Sr", 0.4918, 0.8388, 0.8237], ["O", 0.2757, 0.3654, 0.7567], ["O", 0.9878, 0.6152, 0.5963], ["O", 0.7344, 0.5091, 0.9522], ["O", 0.9274, 0.4384, 0.637], ["O", 0.1536, 0.8099, 0.5733], ["Al", 0.3578, 0.9213, 0.4918], ["Al", 0.0324, 0.6134, 0.7317], ["O", 0.6119, 0.7367, 0.8887], ["Sr", 0.5278, 0.5079, 0.83], ["Al", 0.8729, 0.0306, 0.6224], ["O", 0.5628, 0.8366, 0.6871], ["O", 0.8458, 0.8415, 0.8871], ["O", 0.9466, 0.7286, 0.7537], ["O", 0.3639, 0.6871, 0.6708], ["O", 0.2307, 0.9781, 0.6483], ["Al", 0.0187, 0.8809, 0.5649], ["O", 0.3703, 0.8038, 0.8883], ["O", 0.777, 0.2109, 0.8581], ["Al", 0.271, 0.5187, 0.8715], ["O", 0.0646, 0.0206, 0.5472], ["Sr", 0.0859, 0.3766, 0.926], ["O", 0.8751, 0.1742, 0.6013], ["Al", 0.6843, 0.5268, 0.5389], ["Sr", 0.593, 0.2824, 0.5003], ["O", 0.9313, 0.4949, 0.7417], ["Sr", 0.479, 0.6808, 0.5111], ["Sr", 0.1066, 0.6311, 0.5337], ["O", 0.9799, 0.4202, 0.455], ["O", 0.9481, 0.904, 0.6102], ["Sr", 0.5632, 0.019, 0.6541], ["O", 0.3103, 0.5437, 0.8235], ["O", 0.7995, 0.2426, 0.4628], ["O", 0.29, 0.7958, 0.4663], ["Al", 0.6965, 0.8744, 0.8973], ["O", 0.2754, 0.054, 0.5], ["O", 0.9142, 0.2205, 0.7287], ["Al", 0.5673, 0.5848, 0.748], ["Sr", 0.4554, 0.004, 0.9236], ["O", 0.7246, 0.0051, 0.6095], ["Sr", 0.9446, 0.0761, 0.8564], ["Al", 0.9123, 0.4821, 0.5856], ["Sr", 0.3335, 0.7123, 0.5988], ["O", 0.4933, 0.3186, 0.9479], ["Al", 0.2555, 0.9023, 0.8693], ["O", 0.9625, 0.4257, 0.5407], ["O", 0.0064, 0.9293, 0.8058], ["Al", 0.8536, 0.3542, 0.7428], ["Al", 0.2197, 0.2134, 0.7494], ["O", 0.5534, 0.6984, 0.6146], ["O", 0.1386, 0.6205, 0.4402], ["O", 0.3555, 0.1712, 0.7704], ["O", 0.0191, 0.998, 0.4677], ["O", 0.3948, 0.863, 0.5372], ["O", 0.7324, 0.3726, 0.7126], ["O", 0.0732, 0.2089, 0.972], ["O", 0.607, 0.1426, 0.4308], ["O", 0.7075, 0.17, 0.5397], ["Al", 0.4373, 0.3152, 0.7738], ["O", 0.9269, 0.3998, 0.8756], ["Al", 0.2749, 0.2314, 0.5007], ["O", 0.7828, 0.8099, 0.4595], ["O", 0.9651, 0.749, 0.9496], ["O", 0.097, 0.1822, 0.8927], ["O", 0.489, 0.6981, 0.7708], ["O", 0.5109, 0.3168, 0.6795], ["Al", 0.8413, 0.0892, 0.712], ["O", 0.4998, 0.7015, 0.9598], ["O", 0.8193, 0.3872, 0.7941], ["O", 0.122, 0.5578, 0.8773], ["Al", 0.5178, 0.7077, 0.6639], ["O", 0.6877, 0.9265, 0.9478], ["O", 0.0614, 0.634, 0.682], ["O", 0.1574, 0.5965, 0.761], ["O", 0.2292, 0.0333, 0.9537], ["O", 0.3144, 0.5629, 0.5489], ["O", 0.4737, 0.957, 0.4601], ["O", 0.3809, 0.1531, 0.6318], ["Sr", 0.5999, 0.1373, 0.8254], ["O", 0.708, 0.6032, 0.7709], ["Al", 0.1169, 0.0632, 0.5016], ["O", 0.6952, 0.4433, 0.8671], ["O", 0.3235, 0.2754, 0.4538], ["Sr", 0.2597, 0.2169, 0.8444], ["Al", 0.7174, 0.1547, 0.589], ["Sr", 0.7579, 0.7635, 0.5958], ["Al", 0.8956, 0.4723, 0.4952], ["Al", 0.804, 0.3564, 0.8449], ["O", 0.1181, 0.9066, 0.7406], ["O", 0.1158, 0.4005, 0.8157], ["Al", 0.1479, 0.9777, 0.7868], ["O", 0.5572, 0.2211, 0.7534], ["O", 0.2903, 0.4347, 0.9702], ["O", 0.6125, 0.1355, 0.975], ["O", 0.9091, 0.8131, 0.5374], ["O", 0.5746, 0.5953, 0.6962], ["Sr", 0.0731, 0.8647, 0.6667], ["O", 0.6136, 0.2335, 0.6151], ["Al", 0.3993, 0.4356, 0.5591], ["O", 0.1451, 0.1294, 0.4192], ["O", 0.1235, 0.2167, 0.5046], ["O", 0.5242, 0.9844, 0.7788], ["Sr", 0.094, 0.7298, 0.822], ["Al", 0.474, 0.2775, 0.6299], ["Sr", 0.3689, 0.4787, 0.6908], ["O", 0.2478, 0.8903, 0.8156], ["O", 0.3842, 0.8933, 0.9867], ["Al", 0.4685, 0.089, 0.7485], ["O", 0.6108, 0.9753, 0.872], ["Sr", 0.3731, 0.8251, 0.7272], ["O", 0.8225, 0.6659, 0.6593], ["O", 0.4043, 0.0407, 0.7052], ["O", 0.6961, 0.1264, 0.6985], ["O", 0.9259, 0.0542, 0.6701], ["Al", 0.2972, 0.0962, 0.6717], ["O", 0.9218, 0.6217, 0.4898], ["O", 0.6103, 0.6425, 0.4364], ["Al", 0.8276, 0.7362, 0.5031], ["O", 0.8854, 0.3593, 0.9824], ["Al", 0.9812, 0.8618, 0.9138], ["O", 0.4925, 0.4541, 0.7586], ["Al", 0.0231, 0.4792, 0.8457], ["Al", 0.3848, 0.4203, 0.9306], ["Sr", 0.7123, 0.3094, 0.923], ["O", 0.1209, 0.5991, 0.9826], ["Al", 0.2177, 0.4793, 0.787], ["O", 0.3233, 0.038, 0.8745], ["Al", 0.9688, 0.8824, 0.7579], ["Sr", 0.9095, 0.2084, 0.5262], ["O", 0.4118, 0.4063, 0.6106], ["O", 0.8497, 0.9542, 0.7376], ["Al", 0.4703, 0.7033, 0.9097], ["O", 0.9259, 0.5865, 0.8254], ["O", 0.7614, 0.511, 0.5826], ["O", 0.7468, 0.4429, 0.5012], ["O", 0.2041, 0.1969, 0.6981]]}, "definitions": "The barrier for holes is the channel's valence edge less the insulator's, and that for electrons is the insulator's conduction edge less the channel's. By our own rule, the glass's valence edge passes over one filled level for every 20 anions, which in oxides usually puts it 0.2 to 0.7 eV under the highest, and with nitrogen can put it further. Its conduction edge passes over up to as many empty levels that are spread over fewer than ten atoms.", "run_times": ["r²SCAN and HSE06 on the channel's crystal in our DFT code (8 atoms): 44 s on 16 vCPUs (Intel Xeon).", "melt, quench and vibrations of the glass with PET-MAD, 6 runs (115 atoms): 1,566 to 2,793 s each on 4 vCPUs (AMD EPYC).", "r²SCAN relaxation of the glass in our DFT code, 6 runs (115 atoms): 110 to 306 s each on 16 vCPUs (AMD EPYC, Intel Xeon).", "levels of the glass in our DFT code, once with HSE06 and twice with dielectric-dependent PBE0, 6 runs (115 atoms): 234 to 694 s each on 16 vCPUs (AMD EPYC, Intel Xeon).", "melt and quench of the insulator on the channel with PET-MAD, 10 runs (242 atoms): 986 to 2,566 s each on 16 vCPUs (AMD EPYC).", "r²SCAN relaxation of the stack in our DFT code, 10 runs (242 atoms): 253 to 791 s each on 16 vCPUs (AMD EPYC, Intel Xeon)."]}